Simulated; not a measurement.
{"fragment": "CH3Br", "formula": "CH3Br", "face": "tetragonal WSi₂(112)", "about": "Part of a network of reactions for the thermal atomic layer deposition of WSi2 on itself. The slab was cut from the crystal at rev-vdW-DF2's lattice (a = 3.226, c = 7.858 Å), and is 8.4 Å thick, with its lowest 57% of atoms held and Si outermost. In rev-vdW-DF2 it had the lowest surface energy of 19 endings of 9 low-index faces that aren't polar, each in its smallest cell, at chemical potentials midway between those of the film's equilibria with its two neighbouring solids. In rev-vdW-DF2's tests of this slab with Cl, CO and an adatom, a finer k-mesh than the energies' moved an energy of adsorption by up to 0.005 eV (0.3%), a wider cell (where the site was the same) by 0.04 eV (2.4%), and more held layers by 0.09 eV (5.5%), where the percentages are of those energies' mean size. Its outer atoms shift off their symmetric places, in patterns that lie within 0.02 eV a cell of one another. The film is taken to be this form of the crystal, though it may grow in another, or be amorphous.", "method": "Plane-wave PAW DFT. rev-vdW-DF2 made the structures and vibrations, from starts that learned potentials proposed, and r²SCAN+rVV10, optB88-vdW and RPBE are single points on those structures. optB88-vdW is close kin to rev-vdW-DF2, so their agreement shows little, and RPBE has no dispersion, so it binds large fragments too weakly. A star marks what is adsorbed. Each fragment is alone in its cell on a clean face, where a film that grows is crowded and rough. Energies are electronic, with no zero-point energy unless they say so. The slab is W24Si60, with its lowest 48 atoms held, in a cell of 1.24 nm² by 25 Å, with a dipole correction. Its k-mesh is 2×2 shifted for structures and 3×3 for energies, which are extrapolated from a Gaussian smearing of 0.2 eV. Each energy had a search for lower electronic states. rev-vdW-DF2's also tested for a magnet, and the other methods have spin only where it found one. Free molecules and solids were relaxed in rev-vdW-DF2 too, in cells and meshes of their own, and each method has one cutoff for them and the slab. Atoms count as bonded within 1.22 times the sum of their covalent radii plus 0.1 Å, and hollows of different stacking aren't told apart. Wavenumbers are with the slab held still, so by the reduced mass the stretch of a bond to one of its atoms is too low, by up to about half where that atom is much the lighter.", "search": "The learned potential PET-MAD relaxed 40 starts, which were made by docking it at random sites. It then tried 16 changes to the lowest. Another learned potential relaxed 96 more starts. DFT relaxed 5 of the proposed structures.", "known_errors": ["Against 9 binding energies of H, O and small molecules on Ru, Rh and Ir, derived from measurements, the mean absolute error was 0.33 eV (29% of the mean size) in rev-vdW-DF2, 0.49 (43%) in r²SCAN+rVV10, 0.33 (29%) in optB88-vdW and 0.29 (25%) in RPBE. In rev-vdW-DF2, all of them were too strong. RPBE's error is mostly that of NH₃ and two alkanes, which it binds too weakly or not at all. In rev-vdW-DF2, 7 differences between them of over 0.2 eV (0.61 on average) were 25% off, and 100% had the right sign. So rev-vdW-DF2 missed our pass mark (0.2 eV and 25%, with differences under 50% off and 85% right in sign). Trends between faces are barely tested. No measured case had a halogen, a precursor or a large ligand, or was on Mo or a compound.", "A random 75 early fragments were searched again, about three times as hard and from another seed. In rev-vdW-DF2 that found a state over 0.1 eV lower (3% of a mean formation energy) in 6 of them, by at most 0.8 eV. The larger ones among them had had about 50 to 65 starts on PET-MAD, where later ones have 112."], "adsorption_energy_eV": {"reaction": "CH3Br(g) → CH3Br*", "rev-vdW-DF2": -0.43, "r²SCAN+rVV10": -0.49, "optB88-vdW": -0.46, "RPBE": 0.04, "range": "0.53 eV, 149% of their mean size (0.06 eV without RPBE)", "signs": "differ, but only by RPBE's"}, "formation_energy_eV": {"reaction": "CH4(g) + HBr(g) → CH3Br* + H2(g)", "rev-vdW-DF2": 0.33, "r²SCAN+rVV10": 0.35, "optB88-vdW": 0.27, "RPBE": 0.88, "range": "0.61 eV, 133% of their mean size (0.08 eV without RPBE)", "signs": "agree"}, "desorption": {"about": "Whole, by detailed balance with an ideal gas, assuming that every collision sticks with no barrier, on 15 sites a nm². It may react sooner. The adsorbate's atoms vibrate harmonically on a rigid slab, with imaginary modes and those under 50 cm⁻¹ raised to that, which understates the entropy of what is loosely bound.", "°C": [200, 300, 400], "rev-vdW-DF2_zero_point_change_on_adsorbing_eV": 0.02, "free_energy_of_adsorption_at_10_Pa_eV": {"rev-vdW-DF2": [0.63, 0.83, 1.04], "r²SCAN+rVV10": [0.57, 0.77, 0.98], "optB88-vdW": [0.59, 0.8, 1.0]}, "log10_rate_constant_per_s": {"rev-vdW-DF2": [10.6, 11.2, 11.6], "r²SCAN+rVV10": [10.0, 10.7, 11.1], "optB88-vdW": [10.2, 10.9, 11.3], "range": [0.6, 0.5, 0.5]}, "unbound_at_this_structure_or_too_weakly_bound_for_a_rate_in": ["RPBE"]}, "in_rev-vdW-DF2": {"bonded": "Br to 1 Si", "bonds_to_the_slab_Å": {"Br5–Si(s)": [2.88]}, "own_bonds_Å": {"C1–H2": 1.09, "C1–H3": 1.09, "C1–H4": 1.09, "C1–Br5": 1.97}, "bader_charge_e": 0.06, "bader_charges_e": {"C1": -0.02, "H2": 0.07, "H3": 0.07, "H4": 0.06, "Br5": -0.11}, "work_function_eV": {"clean": 4.63, "with_it": 4.12}, "largest_move_of_a_slab_atom_Å": 0.1, "wavenumbers_cm-1": "22 39 46 53 57 126 566 935 944 1275 1401 1411 2968 3078 3103", "poses_and_their_eV_above_it_on_the_structures_mesh": [["Br to 1 Si", 0.0], ["Br to 1 Si", 0.02]], "structure_Å": "C1 0.00 0.00 2.83; H2 -0.90 0.46 2.40; H3 0.89 0.20 2.21; H4 0.14 0.27 3.87; Br5 -0.27 -1.95 2.78; Si(s) 0.15 -2.07 -0.07"}, "run_times": ["a search for a fragment's poses with the learned potential PET-MAD (89 atoms): 132 s on 16 vCPUs (AMD EPYC).", "relaxations with a learned potential, and not DFT (89 atoms): 15 s on one shared H100.", "rev-vdW-DF2 relaxation of a slab, 6 runs (84 to 89 atoms): 26 to 275 s each on 16 vCPUs (AMD EPYC).", "rev-vdW-DF2 single point on a slab, with a search for lower electronic states, 3 runs (84 to 89 atoms): 16 to 189 s each on 16 vCPUs (AMD EPYC).", "r²SCAN+rVV10 single point on a slab, with a search for lower electronic states, 2 runs (84 to 89 atoms): 82 to 92 s each on 16 vCPUs (AMD EPYC).", "optB88-vdW single point on a slab, with a search for lower electronic states, 2 runs (84 to 89 atoms): 29 to 45 s each on 16 vCPUs (AMD EPYC).", "RPBE single point on a slab, with a search for lower electronic states, 2 runs (84 to 89 atoms): 19 to 104 s each on 16 vCPUs (AMD EPYC, Intel Xeon).", "rev-vdW-DF2 force constants of an adsorbate by finite differences in the DFT code (89 atoms): 1,246 s on 16 vCPUs (Intel Xeon)."]}